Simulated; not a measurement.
{"formula": "MnFeSe2", "space_group": "P-4m2", "property": "orbital make-up of the electronic states", "method": {"name": "r²SCAN+rVV10, with Löwdin's projections of the states", "program": "our DFT code", "known_error": "In our tests on 61 crystals, our DFT code and VASP agreed within 0.05 eV on a centre and 1 point on a share nine times in ten, but another choice of orbitals often changes a share by 10 to 60% of itself, and typically moves a centre by 0.1 eV, or by 0.3 for an early metal's d and 0.7 for a metal's p."}, "notes": ["Our DFT code projects the states on free atoms' orbitals, made orthogonal by Löwdin's method, and our own script averages over energy, so counts and shares are approximate.", "A shell's centre is the mean energy of the middle 80% of its filled states, over all its element's atoms, and its marks are the means around their 10% and 90% points. Its count includes its share of the bonds, so a formally empty shell has one too.", "Energies are from the valence-band top, and states are counted down to −12 eV, or −17 for Se 4p. A shell may have gaps between its marks, so its centre is a mean and needn't be a level. Weight in a distant band can pull a mark far out, and the centre too.", "The shares of the highest filled and the lowest empty state are means over any states that are degenerate with them. Those within 0.3 eV can differ, since a flatter band nearby can outweigh that state.", "The rest of the states lies in shells that aren't named, such as most elements' outer s, or in no orbital, as between the atoms. Most metals' empty p shells aren't projected on, so their neighbours' counts and shares take in part of that weight.", "These states are calculated without spin–orbit coupling, which would split Se 4p.", "The remaining notes are on the crystal's structure and ground state.", "r²SCAN's large moments can open a gap in a chalcogenide or pnictide of Fe, Co or Ni that is really a metal, as FeSe is, though a real gap may also be over twice as wide.", "r²SCAN+rVV10 can choose the wrong magnetic order, or give one to a crystal that really has none."], "caution": "The crystal's structure or ground state is in some doubt; see the notes after the results.", "values": {"filled_shells": {"Mn 3d": {"electrons_per_atom": 5.5, "centre_eV": -2.82, "lower_mark_eV": -4.5, "upper_mark_eV": -0.9}, "Fe 3d": {"electrons_per_atom": 6.5, "centre_eV": -3.05, "lower_mark_eV": -4.8, "upper_mark_eV": -0.5}, "Se 4p": {"electrons_per_atom": 4.8, "centre_eV": -3.4, "lower_mark_eV": -5.2, "upper_mark_eV": -1.1}}, "shares_within_0.3_eV_of_the_valence_band_top_percent": {"Fe 3d": 62, "Mn 3d": 20, "Se 4p": 15, "the rest": 4}, "shares_within_0.3_eV_of_the_conduction_band_bottom_percent": {"Fe 3d": 78, "Mn 3d": 7, "Se 4p": 6, "the rest": 10}, "shares_of_the_highest_filled_state_percent": {"Fe 3d": 55, "Se 4p": 23, "Mn 3d": 19, "the rest": 3}, "shares_of_the_lowest_empty_state_percent": {"Fe 3d": 75, "Mn 3d": 8, "Se 4p": 3, "the rest": 14}}, "structure": {"cell": {"a": 3.998, "c": 5.512}, "sites": [["Mn", "1a", 0, 0, 0], ["Fe", "1b", 0.5, 0.5, 0], ["Se", "2g", 0, 0.5, 0.2641]], "relaxed_in": "r²SCAN+rVV10", "starting_structure": "a calculated one from the Alexandria database"}, "ground_state": {"method": "r²SCAN+rVV10", "program": "our DFT code", "energy_above_hull_meV_per_atom": 87, "magnetic_order": "antiferromagnetic"}, "notes_on_the_results": {"notes": ["The remaining notes are on the crystal's structure and ground state.", "The crystal's relaxation moved far from the starting structure.", "In its magnetic order, a distortion strains the crystal by up to 1.7% and shifts atoms by up to 0.07 Å, which is averaged out in the structure that is given."]}, "run_times": {"this_property": ["Our DFT code, r²SCAN+rVV10 single point with density of states (16 atoms, 80 k-points, 490-point k-mesh for the density of states, spin-polarised): 95 s on 16 vCPUs (AMD EPYC)."]}}